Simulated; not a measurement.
{"material": "amorphous SiO₂/largely crystalline HfO₂ with an oxide layer of 75% Tc and 25% Ba", "family": "dipole layers between amorphous silica and largely crystalline hafnia", "design": {"dopant": "Tc", "codopant": "Ba", "share": 25}, "added_cations_1e14_per_cm2": {"Ba": 1.81, "Tc": 5.44}, "method": "Learned potentials made this structure. NEP89 quenched the two films, and PET-MAD relaxed them, and then, with every mass set to 25 u, melted the middle of the stack at 5000 K, held it at 3200 K for 4.5 ps, cooled it to 1400 K in 9 ps and then to 100 K, and relaxed it. r²SCAN at 500 eV (PAW, Γ point, dipole correction) then relaxed it for up to 12 steps, towards 0.12 eV/Å. Atoms tagged 0 stayed where the potentials put them, and those tagged 2 moved as one body. The undoped stacks' and crystalline oxides' values were calculated beforehand in the DFT code, with the same PAW files. A threshold shift is the vacuum step of a blank, which is the same stack with a layer of HfO₂, less this stack's. In trials with Tc alone, no chain of bonds joined the silica to the hafnia in 8 of 11 cells. The shift of such a cell is that of two separate faces with the oxide between them, and not of a bonded gate stack.", "check_against_measurements": "This method missed its check: for six elements, differences between mean shifts were 0.32 V off, where 0.25 was allowed and predicting no change gives 0.44. That supports a large change's direction, and not its size. The other quantities are unchecked. No measured shift was compared for Ba. No measured shift was compared for Tc.", "limits": "There is no silicon channel, gate metal or fixed charge, and the layer was put at the interface by hand. The potentials have no explicit long-range electrostatics. PET-MAD's energies favour large dipoles more than r²SCAN's do, so it probably exaggerates differences between layers. The slab's free faces can set its gap. The melt's height is fixed by an assumed volume for each oxide, which the added thickness mostly repeats.", "note": "This is one small glass. Its step scatters from glass to glass by 0.6 to 1.2 V, depending on the layer, so only the mean of many is a prediction. A state's shares are as the DFT code divides it among the atoms, and another division would give other shares.", "zero_of_the_shifts": "The blank only adds HfO₂ to HfO₂, which should shift nothing, yet its vacuum step lies 0.26 ± 0.05 V from that of the stack with no layer, for an unknown cause. So the zero of these shifts is unsure by about that much, and those from the blank were mostly more negative than the measured ones.", "r2SCAN": {"vacuum_step_hafnia_less_silica_eV": -0.655, "slab_gap_eV": 2.037, "highest_filled_state_shares": {"Si": 0.0, "O": 0.95, "Hf": 0.05, "Ba": 0.0, "Tc": 0.0}, "lowest_empty_state_shares": {"Si": 0.0, "O": 0.5, "Hf": 0.02, "Ba": 0.0, "Tc": 0.48}, "threshold_shift_V": 0.034, "largest_force_left_eV_per_angstrom": 0.523, "dopants": {"Ba": {"effective_coordination_number": 6.52, "oxygen_bond_angstrom": 2.773, "share_of_its_oxygens_on_Si": 0.4, "share_of_its_oxygens_on_Hf": 0.07}, "Tc": {"effective_coordination_number": 3.9, "oxygen_bond_angstrom": 1.718, "share_of_its_oxygens_on_Si": 0.16, "share_of_its_oxygens_on_Hf": 0.24}}, "Si_O_Si_bridges": 45, "oxygens_on_one_Si": 6, "O_O_bonds": 0}, "structure_from_the_learned_potentials": {"cell_angstrom": [10.5, 10.5, 32.0], "elements": "Si O O Si Si O O O O Si O O O Si O Si O Si O O O O Si O Si Si Si Si O O Si O O O Si Si Si Si O O O O Si O O O Si O O O O O O O O Si O O O O O O O O O Si O Si O Si O Si O O O Hf O O Hf O Hf Hf Hf O O Hf Hf O Hf O O O Hf O Hf O O O O O Hf Hf O O Hf O Hf O O O O O O Hf Hf O O Hf O O O O O Hf O Hf O O O Hf O Hf O O O Hf Hf O O Hf O O O O O O O Ba O O O O Tc O Tc O O O O Tc O O Tc Tc O O O Tc O O O O O O Ba", "tags": "0111101011101010110111000111001100110100100001010011111111011110001000012122112121212112222112111121222122111121111221221211222222122112121121211111111111111111111111111111111", "positions_angstrom": [[6.169, 8.598, 8.619], [2.91, 1.126, 13.186], [10.002, 3.203, 9.857], [0.169, 8.399, 11.624], [7.256, 6.862, 12.338], [3.147, 6.063, 6.86], [3.573, 6.303, 11.052], [7.966, 6.501, 6.116], [5.29, 10.399, 12.907], [9.719, 5.768, 13.168], [9.668, 4.507, 12.148], [3.481, 0.656, 8.279], [5.962, 5.955, 11.952], [1.668, 5.991, 7.55], [7.635, 9.96, 11.636], [1.436, 3.488, 6.251], [3.923, 9.991, 15.059], [2.462, 2.629, 12.78], [7.749, 8.847, 8.81], [0.264, 5.432, 14.355], [4.983, 1.638, 10.211], [1.675, 7.899, 11.341], [9.06, 3.06, 6.596], [9.16, 4.525, 7.241], [2.323, 1.757, 8.467], [0.258, 3.852, 11.141], [5.078, 6.109, 10.575], [2.061, 6.498, 10.61], [2.502, 4.258, 5.238], [5.231, 5.897, 5.46], [8.695, 7.762, 9.581], [8.115, 6.015, 13.452], [0.892, 1.212, 8.989], [1.892, 6.64, 9.03], [6.778, 9.788, 12.996], [9.033, 0.298, 11.66], [6.396, 6.218, 6.604], [4.309, 0.706, 13.962], [6.425, 4.864, 7.541], [9.197, 1.808, 7.63], [1.035, 4.216, 16.447], [5.918, 7.503, 7.459], [6.14, 3.351, 6.964], [2.119, 2.193, 6.915], [5.834, 2.175, 8.033], [2.924, 2.954, 9.412], [3.899, 4.96, 5.887], [7.602, 10.399, 14.262], [10.445, 3.09, 5.656], [4.702, 3.563, 6.215], [4.983, 1.944, 14.651], [3.736, 3.278, 11.933], [1.236, 5.146, 10.947], [1.142, 2.669, 11.839], [6.724, 8.16, 13.153], [4.238, 3.121, 10.378], [5.526, 7.553, 9.835], [9.091, 0.751, 10.109], [7.493, 2.953, 6.081], [5.047, 4.526, 10.002], [7.99, 7.072, 10.892], [10.009, 8.457, 10.148], [10.312, 9.884, 12.174], [9.209, 6.753, 8.448], [0.376, 6.528, 6.629], [5.028, 0.92, 8.698], [10.108, 7.248, 12.612], [9.854, 1.72, 9.112], [5.696, 10.062, 8.198], [9.309, 6.097, 6.999], [1.32, 4.409, 7.61], [1.652, 4.821, 14.991], [7.32, 10.097, 24.945], [6.142, 3.393, 16.942], [2.067, 2.361, 26.71], [5.571, 3.733, 25.235], [5.814, 6.174, 22.312], [2.07, 0.89, 22.879], [3.822, 6.316, 26.338], [2.071, 8.699, 23.035], [2.07, 3.731, 25.237], [5.572, 10.005, 21.521], [9.07, 8.983, 25.238], [0.309, 0.615, 21.14], [5.573, 5.171, 26.761], [7.312, 2.16, 22.573], [0.344, 7.316, 22.598], [7.319, 7.571, 24.753], [0.322, 6.318, 26.338], [0.317, 7.57, 24.753], [9.07, 7.612, 26.711], [5.55, 8.675, 23.13], [2.08, 9.948, 21.372], [5.572, 10.421, 26.76], [2.036, 4.708, 21.484], [3.851, 0.605, 21.081], [7.298, 8.752, 21.253], [9.102, 3.486, 23.067], [2.067, 7.611, 26.713], [0.297, 8.641, 21.113], [2.069, 8.982, 25.239], [7.322, 6.318, 26.337], [3.815, 7.57, 24.754], [7.664, 6.527, 17.33], [0.32, 1.068, 26.335], [0.32, 10.096, 24.947], [0.316, 2.013, 22.641], [6.251, 8.136, 18.954], [3.878, 8.649, 21.14], [0.381, 5.89, 21.098], [0.316, 2.319, 24.751], [7.872, 3.239, 14.508], [0.315, 3.376, 21.14], [9.225, 4.662, 21.353], [7.354, 7.403, 22.695], [9.07, 10.421, 26.761], [3.814, 2.319, 24.752], [5.319, 4.458, 21.162], [0.322, 4.847, 24.948], [2.071, 10.42, 26.762], [2.023, 3.445, 23.124], [5.568, 2.363, 26.706], [2.093, 6.189, 22.916], [3.863, 7.266, 22.548], [2.073, 5.17, 26.762], [3.821, 1.069, 26.336], [9.068, 2.363, 26.707], [3.821, 4.846, 24.947], [5.568, 7.612, 26.709], [9.071, 3.733, 25.235], [8.112, 6.314, 20.145], [7.321, 1.069, 26.334], [3.82, 10.095, 24.948], [5.582, 0.926, 22.945], [5.736, 5.4, 19.141], [5.57, 8.983, 25.237], [3.779, 1.988, 22.65], [7.316, 2.322, 24.75], [7.367, 3.77, 21.18], [9.046, 10.016, 21.428], [9.072, 5.171, 26.761], [8.975, 6.177, 22.701], [7.321, 4.848, 24.945], [1.947, 4.487, 19.185], [0.738, 2.137, 18.339], [1.697, 9.737, 19.166], [8.22, 1.222, 16.228], [5.205, 4.414, 14.583], [3.624, 3.331, 21.166], [5.525, 2.84, 19.584], [2.025, 8.153, 15.872], [10.462, 9.566, 16.962], [8.62, 1.722, 14.622], [0.232, 7.398, 18.512], [3.546, 8.184, 15.155], [10.27, 1.964, 14.818], [9.153, 9.655, 19.268], [3.581, 2.59, 17.591], [3.573, 7.688, 13.553], [5.218, 2.36, 17.95], [2.925, 5.713, 15.254], [2.195, 3.564, 14.078], [6.955, 6.589, 18.872], [0.186, 9.078, 18.565], [5.504, 3.458, 22.99], [7.266, 0.737, 21.062], [5.657, 0.697, 17.793], [0.741, 3.798, 18.175], [9.117, 8.733, 23.099], [3.731, 5.811, 21.066], [8.839, 1.513, 12.68], [9.01, 0.98, 22.878], [4.885, 7.582, 16.08], [9.735, 4.365, 18.759], [7.189, 9.401, 16.657]]}, "structure_after_r2SCAN": {"cell_angstrom": [10.5, 10.5, 32.0], "elements": "Si O O Si Si O O O O Si O O O Si O Si O Si O O O O Si O Si Si Si Si O O Si O O O Si Si Si Si O O O O Si O O O Si O O O O O O O O Si O O O O O O O O O Si O Si O Si O Si O O O Hf O O Hf O Hf Hf Hf O O Hf Hf O Hf O O O Hf O Hf O O O O O Hf Hf O O Hf O Hf O O O O O O Hf Hf O O Hf O O O O O Hf O Hf O O O Hf O Hf O O O Hf Hf O O Hf O O O O O O O Ba O O O O Tc O Tc O O O O Tc O O Tc Tc O O O Tc O O O O O O Ba", "tags": "0111101011101010110111000111001100110100100001010011111111011110001000012122112121212112222112111121222122111121111221221211222222122112121121211111111111111111111111111111111", "positions_angstrom": [[6.169, 8.598, 8.619], [2.821, 1.107, 13.113], [10.003, 3.222, 9.816], [0.144, 8.443, 11.599], [7.227, 6.832, 12.3], [3.147, 6.063, 6.86], [3.557, 6.346, 11.074], [7.966, 6.501, 6.116], [5.169, 10.314, 12.892], [9.7, 5.791, 13.112], [9.627, 4.535, 12.087], [3.481, 0.656, 8.279], [5.947, 5.913, 11.918], [1.668, 5.991, 7.55], [7.539, 9.986, 11.595], [1.436, 3.488, 6.251], [3.675, 9.904, 14.988], [2.431, 2.628, 12.732], [7.749, 8.847, 8.81], [0.253, 5.454, 14.28], [4.981, 1.648, 10.204], [1.646, 7.962, 11.274], [9.06, 3.06, 6.596], [9.16, 4.525, 7.241], [2.323, 1.757, 8.467], [0.238, 3.884, 11.106], [5.048, 6.112, 10.565], [2.045, 6.534, 10.614], [2.502, 4.258, 5.238], [5.231, 5.897, 5.46], [8.686, 7.76, 9.576], [8.107, 6.032, 13.423], [0.892, 1.212, 8.989], [1.892, 6.64, 9.03], [6.677, 9.752, 12.946], [8.944, 0.317, 11.665], [6.396, 6.218, 6.604], [4.166, 0.614, 13.931], [6.425, 4.864, 7.541], [9.197, 1.808, 7.63], [0.908, 4.077, 16.288], [5.918, 7.503, 7.459], [6.14, 3.351, 6.964], [2.119, 2.193, 6.915], [5.834, 2.175, 8.033], [2.916, 2.958, 9.399], [3.899, 4.96, 5.887], [7.484, 10.339, 14.228], [10.445, 3.09, 5.656], [4.702, 3.563, 6.215], [4.854, 1.815, 14.669], [3.72, 3.269, 11.912], [1.223, 5.18, 10.951], [1.107, 2.695, 11.803], [6.654, 8.13, 13.074], [4.226, 3.126, 10.366], [5.515, 7.559, 9.83], [9.07, 0.782, 10.12], [7.493, 2.953, 6.081], [4.996, 4.54, 9.967], [7.982, 7.046, 10.866], [9.98, 8.492, 10.127], [10.22, 9.9, 12.178], [9.209, 6.753, 8.448], [0.376, 6.528, 6.629], [5.028, 0.92, 8.698], [10.095, 7.268, 12.558], [9.854, 1.72, 9.112], [5.696, 10.062, 8.198], [9.309, 6.097, 6.999], [1.32, 4.409, 7.61], [1.593, 4.792, 14.945], [6.492, 9.531, 24.811], [5.867, 3.024, 17.026], [1.238, 1.796, 26.576], [4.742, 3.167, 25.101], [5.009, 5.625, 22.174], [1.246, 0.34, 22.752], [2.994, 5.751, 26.204], [1.241, 8.141, 22.9], [1.242, 3.166, 25.103], [4.75, 9.457, 21.39], [8.241, 8.417, 25.104], [-0.512, 0.051, 21.009], [4.745, 4.605, 26.627], [6.489, 1.605, 22.433], [-0.484, 6.759, 22.447], [6.49, 7.005, 24.62], [-0.506, 5.752, 26.204], [-0.511, 7.004, 24.619], [8.242, 7.047, 26.577], [4.732, 8.128, 22.994], [1.275, 9.404, 21.268], [4.744, 9.856, 26.626], [1.216, 4.154, 21.351], [3.038, 0.053, 20.969], [6.467, 8.158, 21.064], [8.274, 2.932, 22.941], [1.239, 7.046, 26.579], [-0.504, 8.076, 20.938], [1.241, 8.416, 25.105], [6.494, 5.752, 26.203], [2.987, 7.004, 24.62], [6.767, 5.567, 16.96], [-0.508, 0.503, 26.201], [-0.508, 9.53, 24.813], [-0.508, 1.461, 22.499], [5.872, 7.566, 18.561], [3.063, 8.092, 21.012], [-0.443, 5.324, 20.975], [-0.512, 1.754, 24.617], [7.675, 3.163, 14.52], [-0.53, 2.816, 20.986], [8.398, 4.098, 21.238], [6.509, 6.878, 22.572], [8.242, 9.855, 26.627], [2.985, 1.754, 24.618], [4.502, 3.928, 21.029], [-0.506, 4.281, 24.814], [1.243, 9.854, 26.628], [1.187, 2.883, 22.985], [4.739, 1.797, 26.572], [1.26, 5.641, 22.781], [3.037, 6.71, 22.417], [1.245, 4.604, 26.629], [2.992, 0.503, 26.202], [8.239, 1.797, 26.573], [2.992, 4.28, 24.814], [4.74, 7.047, 26.575], [8.242, 3.168, 25.101], [7.525, 5.56, 19.705], [6.493, 0.503, 26.2], [2.991, 9.53, 24.814], [4.777, 0.376, 22.813], [4.909, 4.988, 19.054], [4.741, 8.418, 25.103], [2.964, 1.44, 22.522], [6.487, 1.756, 24.617], [6.549, 3.215, 21.034], [8.217, 9.461, 21.281], [8.243, 4.606, 26.627], [8.111, 5.647, 22.508], [6.493, 4.283, 24.811], [1.288, 3.942, 19.114], [0.418, 1.659, 17.79], [0.975, 9.174, 19.067], [7.972, 1.138, 16.23], [5.124, 4.336, 14.727], [2.825, 2.78, 21.05], [4.696, 2.357, 19.419], [2.027, 8.09, 16.261], [9.767, 8.896, 16.868], [8.417, 1.644, 14.642], [-0.419, 6.778, 18.456], [3.289, 8.11, 15.165], [10.063, 1.884, 14.875], [8.418, 9.065, 19.106], [3.169, 2.407, 17.111], [2.85, 7.672, 13.608], [4.692, 2.007, 17.73], [2.83, 5.701, 15.317], [2.198, 3.574, 14.023], [6.278, 5.917, 18.552], [-0.506, 8.454, 18.497], [4.694, 2.907, 22.854], [6.448, 0.175, 20.914], [5.078, 0.333, 17.567], [0.339, 3.324, 17.819], [8.292, 8.188, 22.943], [2.912, 5.261, 20.96], [8.72, 1.523, 12.692], [8.182, 0.425, 22.726], [4.828, 7.496, 15.698], [9.231, 3.732, 18.119], [6.927, 9.245, 16.626]]}, "run_times": ["melt and quench of 2 cells with the learned potential PET-MAD, 64 runs (175 atoms): 2,248 to 10,662 s each on 4 vCPUs (AMD EPYC, Intel Xeon).", "r²SCAN relaxation, 127 runs (175 atoms): 218 to 2,602 s each on 16 vCPUs (AMD EPYC, Intel Xeon).", "HSE06 single point, 2 runs (175 atoms): 895 to 1,028 s each on 16 vCPUs (AMD EPYC)."]}